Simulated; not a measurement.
{"formula": "In2Te3", "space_group": "Imm2", "property": "relaxed structure and ground state", "method": {"name": "PBEsol", "program": "dft", "in_general": "The crystal is relaxed with density functional theory in a plane-wave PAW code, using PBEsol, a GGA functional, with spin. DFT starts from a learned potential's guess (PET-MAD or PET-OMat) where that lies near the starting structure, and from the starting structure too where the guess goes far. A few collinear magnetic orders are tried wherever a moment survives, and the relaxation keeps the starting symmetry unless such an order lowers it. All this is at 0 K, for perfectly ordered crystals, without zero-point energy, spin–orbit coupling, a Hubbard U or long-range dispersion forces.", "caveats": ["Spin–orbit coupling, which is left out, may narrow or close this gap. In our tests on 257 tellurides, pooled over methods from PBE and r²SCAN to hybrids and G₀W₀, it took 0.2 eV off the gap in the median, and up to 0.6.", "The real crystal is zinc blende with a third of its In sites empty, at random or in a large superstructure. This is a small ordered model of it, in Imm2."]}, "values": {"volume_Å3_per_atom": 35.01, "density_g_per_cm3": 5.81, "formation_energy_eV_per_atom": -0.252, "band_gap_eV": 0.1, "least_direct_gap_eV": 0.14, "magnetic_order": "none"}, "structure": {"cell": {"a": 4.361, "b": 13.042, "c": 6.154}, "sites": [["In", "4d", 0, 0.1603, 0], ["Te", "2a", 0, 0, 0.2879], ["Te", "4d", 0, 0.3545, 0.2032]], "relaxed_in": "PBEsol", "starting_structure": "a calculated one from the Materials Project", "before_relaxation": {"space_group": "Imm2", "cell": {"a": 4.474, "b": 13.414, "c": 6.449}, "sites": [["In", "4d", 0, 0.1613, 0], ["Te", "2a", 0, 0, 0.2669], ["Te", "4d", 0, 0.3476, 0.2166]]}}, "notes_on_the_results": {"notes": ["Relaxed In₂Te₃: space group Imm2, 5 atoms in the primitive cell, 35.01 Å³ per atom, 5.81 g/cm³", "Neighbours: In has 4 Te (1 at 2.74, 1 at 2.82 and 2 at 2.85 Å) [InTe₄ tetrahedron, angles 100 to 113°]. Te1 has 2 In at 2.74 Å (99° apart). Te2 has 3 In (1 at 2.82 and 2 at 2.85 Å).", "Formation energy: −0.252 eV per atom, from tetragonal In (space group I4/mmm) and trigonal Te (space group P3_121).", "Magnetism: no moments survive from a start with parallel spins.", "Band gap (PBEsol): 0.10 eV, indirect, from the zone-boundary point k = (0, 1, 0) to Γ. The least direct gap is 0.14 eV, at Γ. Spin–orbit coupling, which is left out, may narrow or close this gap. In our tests on 257 tellurides, pooled over methods from PBE and r²SCAN to hybrids and G₀W₀, it took 0.2 eV off the gap in the median, and up to 0.6. Here k is in the reciprocal axes of the conventional cell."]}, "run_times": {"this_calculation": ["The learned potential PET-MAD, first guess at the structure, which DFT may not use (5 atoms): 16 s on 4 vCPUs (AMD EPYC).", "PBEsol single point, 3 runs (5 atoms): from 7 s (64 k-points, light settings) to 17 s (48 k-points, spin-polarised) on 4 vCPUs (Intel Xeon), summing to 38 s.", "PBEsol relaxation, 2 runs (5 atoms): 18 s (240 k-points, 2 steps) and 2.0 min (192 k-points, 8 steps) on 4 vCPUs (Intel Xeon).", "PBEsol single point with band energies, 3 runs (5 atoms, 135 k-points): from 4 s (bands at 4 k-points) to 17 s (bands at 15 k-points) on 4 vCPUs, summing to 34 s.", "Together these used 15 vCPU-minutes."]}}